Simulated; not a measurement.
{"formula": "ZrTiSbP", "space_group": "P6_3mc", "property": "orbital make-up of the electronic states", "method": {"name": "r²SCAN, with Löwdin's projections of the states", "program": "our DFT code", "known_error": "In our tests on 61 crystals, our DFT code and VASP agreed within 0.05 eV on a centre and 1 point on a share nine times in ten, but another choice of orbitals often changes a share by 10 to 60% of itself, and typically moves a centre by 0.1 eV, or by 0.3 for an early metal's d and 0.7 for a metal's p."}, "notes": ["Our DFT code projects the states on free atoms' orbitals, made orthogonal by Löwdin's method, and our own script averages over energy, so counts and shares are approximate.", "A shell's centre is the mean energy of the middle 80% of its filled states, over all its element's atoms, and its marks are the means around their 10% and 90% points. Its count includes its share of the bonds, so a formally empty shell has one too.", "Energies are from the Fermi level, and states are counted down to −17 eV. A shell may have gaps between its marks, so its centre is a mean and needn't be a level. Weight in a distant band can pull a mark far out, and the centre too.", "Densities of states are of both spins, and are converged to about 5%, except beside narrow peaks and in dips. Those at the Fermi level are averaged over about 0.1 eV, so beside a steep edge they take in its tail.", "The rest of the states lies in shells that aren't named, such as most elements' outer s, or in no orbital, as between the atoms. Most metals' empty p shells aren't projected on, so their neighbours' counts and shares take in part of that weight.", "These states are calculated without spin–orbit coupling, which would split Sb 5p."], "structure": {"cell": {"a": 3.744, "c": 12.943}, "sites": [["Zr", "2b", "1/3", "2/3", 0], ["Ti", "2b", "1/3", "2/3", 0.2964], ["Sb", "2b", "1/3", "2/3", 0.6559], ["P", "2a", 0, 0, 0.3893]], "relaxed_in": "r²SCAN", "starting_structure": "a calculated one from the Open Quantum Materials Database"}, "values": {"filled_shells": {"Zr 4d": {"electrons_per_atom": 3.2, "centre_eV": -2.71, "lower_mark_eV": null, "upper_mark_eV": -0.5}, "Ti 3d": {"electrons_per_atom": 3.0, "centre_eV": -2.2, "lower_mark_eV": -5.8, "upper_mark_eV": -0.4}, "Sb 5s": {"electrons_per_atom": 1.6, "centre_eV": -9.65, "lower_mark_eV": -10.5, "upper_mark_eV": -7.5}, "Sb 5p": {"electrons_per_atom": 3.6, "centre_eV": -2.93, "lower_mark_eV": -5.0, "upper_mark_eV": -1.1}, "P 3p": {"electrons_per_atom": 3.8, "centre_eV": -4.03, "lower_mark_eV": -5.4, "upper_mark_eV": -2.7}}, "states_at_the_fermi_level_per_eV_per_atom": 0.28, "mean_states_per_eV_per_atom_in_ranges_from_the_fermi_level": {"−1.5 to 0 eV": 0.51, "−0.3 to 0 eV": 0.35, "0 to 0.3 eV": 0.27, "0 to 1.5 eV": 0.69}, "shares_at_the_fermi_level_percent": {"Ti 3d": 52, "Zr 4d": 37, "Sb 5p": 4, "P 3p": 2, "Sb 5s": 1, "the rest": 5}, "states_at_the_fermi_level_per_eV_per_atom_of_its_element": {"Zr 4d": 0.42, "Ti 3d": 0.59, "Sb 5s": 0.006, "Sb 5p": 0.046, "P 3p": 0.024}}, "ground_state": {"method": "r²SCAN", "program": "our DFT code", "energy_above_hull_meV_per_atom": 9, "magnetic_order": "none"}, "notes_on_the_results": {"notes": ["Part of Zr 4d lies far down, among the s bands, which pull its lower mark down to −7.5 eV, so that isn't given as a value.", "Within 1.5 eV of the Fermi level the density of states, per eV and atom and averaged over about 0.1 eV, is highest (1.60) at the upper end of that range. Within 1.5 eV of the Fermi level it is lowest (0.26) at +0.05 eV."]}, "run_times": {"this_property": ["Our DFT code, r²SCAN single point with density of states (8 atoms, 363 k-points, 2,000-point k-mesh for the density of states): 36 s on 4 vCPUs (AMD EPYC)."]}}